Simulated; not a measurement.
{"material": "PdGa₅ on ZnSe(001)", "family": "metallic compounds on III–V and II–VI semiconductors", "design": {"semiconductor": "ZnSe", "face": "(001)", "contact": "PdGa5"}, "name": "PdGa₅ on ZnSe(001)", "semiconductor": "ZnSe", "semiconductor_face": "(001)", "contact": "PdGa5", "contact_structure": "relaxed from COD 1522867", "contact_space_group": "I4/mcm", "spin": "none, so any magnetic order is left out", "terminating_element": null, "segregated_element": null, "method": "Periodic cells of alternating semiconductor and contact, each with two interfaces and its own orientation of the contact, which takes the strain. The learned potential PET-MAD chose each cell's endings and arrangement. Our DFT code then relaxed all but the semiconductor's middle in r²SCAN (PAW, 480 eV). A barrier joins r²SCAN's Fermi level to the bulk's HSE06 band edges through the electrostatic potential in that middle, with spin–orbit coupling in the valence edge. It and the interface energy are means of the cell's two interfaces. The interface energy is against the bulk semiconductor and the strained contact, whose strain energy is the learned potential's, at the chemical potentials given, which are in the middle of any range that is left free, and against the pure element for any added atoms. That with no reservoir has each cell at the potentials that favour it least, of those that the two crystals allow. A relaxation has settled once its forces are under 0.12 eV/Å and the next step promises under 0.03 eV, or once they are under 0.35 eV/Å and two steps have gained under 0.03 eV.", "check_against_measurements": {"summary": "This method failed its comparison with measurements on such contacts. Against 47 published barriers of cleanly laid contacts on III–V crystals, nearly all pure metals and two on an antimony-covered face, it was 0.30 eV off (root mean square), and 0.19 eV too low on average. The difference between two contacts on one crystal was 0.22 eV off, which is worse than the 0.17 eV of predicting none, though the difference between two semiconductors under one metal did beat that. These compounds, the ordered alloys and interface energies are unchecked. So these values are this method's, and aren't known to be a real contact's.", "properties": {}}, "notes": ["with one cell, the barrier is that of the arrangement found, and another search could give a different one", "every interface is clean and at 0 K; the search lets the outer 3 to 4 Å of each crystal mix, which for a reactive metal can take up most or all of the contact, as that may be only 11 Å thick", "the search is short and can miss the lowest arrangement, and the barriers have no image lowering or band bending", "the k-mesh is shifted to leave out the zone's centre, so states at a band's very edge aren't sampled; a negative barrier means that the Fermi level lies in the band, and its size is rough", "VASP supplied the band edges' small steps from the k-mesh to the true extrema, and the spin–orbit shift", "the comparison with measurements above has no II–VI crystal; in a separate one, electron barriers on ZnS, ZnTe and CdTe were nearly 0.4 eV too low"], "caution": "Some of these results are doubtful; see the notes after them.", "electron_barrier_eV": 0.87, "hole_barrier_eV": 1.43, "hse06_band_gap_eV": 2.29, "interface_energy_J_per_m2": 0.49, "interface_energy_with_no_reservoir_J_per_m2": 0.94, "values_are": "means over the cells", "cells_without_a_result": 0, "barrier_standard_error_eV": 0.14, "barrier_standard_error_is": "from the 0.14 eV by which such a contact's cells usually scatter", "chemical_potentials_against_the_elements_eV": {"Zn": -0.85, "Se": -0.85, "Pd": -0.66, "Ga": -0.13}, "cells": [{"contact_face": "(001)", "contact_strains_percent": [-1.6, -1.6], "area_angstrom2": 80.3, "formula": "Ga62Pd12Se45Zn40", "electron_barrier_eV": 0.87, "hole_barrier_eV": 1.43, "interface_energy_J_per_m2": 0.49, "k_mesh": [4, 4, 1], "largest_force_eV_per_angstrom": 0.05, "relaxation_settled": true, "thickest_mixed_layer_angstrom": 0.0, "contact_atoms": 74, "contact_atoms_over_3.6_angstrom_from_the_semiconductors": 60, "structure_from_the_learned_potential": {"lattice_angstrom": [[4.007, 8.015, 0.0], [-8.015, 4.007, 0.0], [-2.034, -3.913, 40.884]], "species": ["Pd", "Pd", "Pd", "Pd", "Ga", "Ga", "Ga", "Ga", "Ga", "Ga", "Ga", "Ga", "Ga", "Ga", "Ga", "Se", "Se", "Se", "Se", "Se", "Zn", "Zn", "Zn", "Zn", "Zn", "Se", "Se", "Se", "Se", "Se", "Zn", "Zn", "Zn", "Zn", "Zn", "Se", "Se", "Se", "Se", "Se", "Zn", "Zn", "Zn", "Zn", "Zn", "Se", "Se", "Se", "Se", "Se", "Zn", "Zn", "Zn", "Zn", "Zn", "Se", "Se", "Se", "Se", "Se", "Zn", "Zn", "Zn", "Zn", "Zn", "Se", "Se", "Se", "Se", "Se", "Zn", "Zn", "Zn", "Zn", "Zn", "Se", "Se", "Se", "Se", "Se", "Zn", "Zn", "Zn", "Zn", "Zn", "Se", "Se", "Se", "Se", "Se", "Zn", "Zn", "Zn", "Zn", "Zn", "Se", "Se", "Se", "Se", "Se", "Ga", "Ga", "Ga", "Ga", "Ga", "Ga", "Ga", "Ga", "Ga", "Ga", "Ga", "Pd", "Pd", "Pd", "Pd", "Ga", "Ga", "Ga", "Ga", "Ga", "Ga", "Ga", "Ga", "Ga", "Ga", "Ga", "Ga", "Ga", "Ga", "Ga", "Ga", "Ga", "Ga", "Ga", "Ga", "Pd", "Pd", "Pd", "Pd", "Ga", "Ga", "Ga", "Ga", "Ga", "Ga", "Ga", "Ga", "Ga", "Ga", "Ga", "Ga", "Ga", "Ga", "Ga", "Ga", "Ga", "Ga", "Ga", "Ga"], "cartesian_positions_angstrom": [[0.081, 1.967, -15.563], [2.085, 5.991, -15.509], [-1.914, 7.999, -15.392], [-3.929, 3.982, -15.236], [-1.578, 3.659, -14.395], [-6.367, 4.267, -14.391], [-3.795, 6.563, -14.443], [-0.045, 9.436, -14.381], [-0.189, 6.382, -14.358], [-3.626, 9.677, -14.381], [2.303, 8.326, -14.366], [-6.147, 7.66, -14.335], [-4.283, 4.07, -12.736], [0.137, 3.926, -12.598], [-0.07, 0.052, -12.547], [-0.062, 10.01, -11.462], [0.012, 6.06, -11.415], [-3.975, 6.084, -11.412], [-3.997, 9.939, -11.393], [0.015, 2.007, -11.045], [-1.984, 5.978, -9.978], [-2.018, 10.025, -9.958], [2.007, 6.01, -9.977], [-2.169, 2.035, -9.865], [-5.848, 6.004, -9.817], [-1.995, 8.004, -8.557], [1.97, 8.005, -8.531], [-5.981, 8.047, -8.501], [-2.018, 4.029, -8.49], [-5.995, 3.978, -8.487], [3.99, 8.025, -7.1], [-0.02, 8.0, -7.088], [-3.972, 8.031, -7.084], [0.011, 4.0, -7.088], [-4.007, 4.007, -7.047], [0.0, 10.001, -5.667], [-4.006, 6.027, -5.667], [-4.005, 10.032, -5.676], [-0.001, 2.001, -5.676], [-0.003, 6.002, -5.674], [2.004, 6.011, -4.25], [-2.004, 2.004, -4.25], [-2.004, 6.011, -4.25], [-2.004, 10.018, -4.25], [-6.011, 6.011, -4.25], [2.004, 8.014, -2.834], [-2.004, 4.007, -2.834], [-2.004, 8.014, -2.834], [-6.011, 4.007, -2.834], [-6.011, 8.014, -2.834], [-4.007, 8.014, -1.417], [0.0, 0.0, -1.417], [0.0, 4.007, -1.417], [0.0, 8.014, -1.417], [-4.007, 4.007, -1.417], [-4.007, 10.018, 0.0], [0.0, 2.004, 0.0], [0.0, 6.011, 0.0], [0.0, 10.018, 0.0], [-4.007, 6.011, 0.0], [-2.004, 6.011, 1.417], [-2.004, 10.018, 1.417], [-6.011, 6.011, 1.417], [2.004, 6.011, 1.417], [-2.004, 2.004, 1.417], [-2.004, 8.014, 2.834], [-6.011, 4.007, 2.834], [-6.011, 8.014, 2.834], [2.004, 8.014, 2.834], [-2.004, 4.007, 2.834], [0.0, 4.007, 4.25], [0.0, 8.014, 4.25], [-4.007, 4.007, 4.25], [-4.007, 8.014, 4.25], [0.0, 0.0, 4.25], [-0.019, 6.012, 5.665], [0.008, 10.016, 5.672], [-4.023, 6.013, 5.675], [-3.991, 10.018, 5.665], [0.0, 2.002, 5.674], [2.002, 6.011, 7.044], [-1.996, 2.016, 7.088], [-2.021, 6.044, 7.084], [-1.99, 9.993, 7.086], [-6.022, 5.993, 7.098], [-5.985, 8.031, 8.483], [1.98, 7.999, 8.486], [-2.035, 4.037, 8.5], [-6.006, 3.971, 8.522], [-1.997, 8.02, 8.556], [0.008, 4.172, 9.818], [-4.041, 11.852, 9.861], [-4.012, 4.011, 9.971], [-4.02, 7.997, 9.959], [0.031, 8.034, 9.977], [-0.008, 2.013, 11.042], [-3.933, 6.016, 11.386], [-0.071, 6.043, 11.412], [-4.06, 2.016, 11.408], [-3.994, 9.957, 11.458], [-6.067, 5.952, 12.54], [-1.93, 2.144, 12.589], [1.947, 5.775, 12.731], [-1.673, 3.879, 14.322], [-6.291, 4.291, 14.344], [-0.365, 9.804, 14.41], [-3.691, 6.406, 14.446], [-3.403, 9.951, 14.429], [1.76, 3.664, 14.376], [-0.564, 6.223, 14.478], [2.308, 8.437, 14.388], [2.027, 6.083, 15.24], [-1.982, 8.091, 15.481], [-3.982, 4.079, 15.54], [0.04, 2.078, 15.515], [0.173, 4.469, 16.523], [-1.84, 10.519, 16.724], [-2.378, 2.233, 16.526], [-4.414, 8.233, 16.504], [-4.129, 11.69, 16.519], [-2.139, 5.643, 16.704], [-5.572, 5.901, 16.576], [0.461, 7.932, 16.509], [0.02, 2.059, 17.972], [-1.963, 8.076, 17.993], [-3.955, 4.018, 17.996], [2.037, 6.053, 17.813], [-5.543, 5.902, 19.339], [0.45, 7.894, 19.297], [-4.154, 11.655, 19.297], [-2.144, 5.672, 19.414], [0.207, 4.491, 19.305], [-1.808, 10.477, 19.437], [-2.397, 2.204, 19.348], [-4.383, 8.236, 19.319], [-3.973, 4.062, 20.476], [2.038, 6.067, 20.344], [0.032, 2.061, 20.451], [-1.966, 8.074, 20.542], [-3.8, 6.501, 21.633], [2.181, 8.473, 21.524], [-6.4, 4.233, 21.528], [-0.364, 6.262, 21.553], [-0.136, 9.642, 21.635], [-6.136, 7.652, 21.523], [-1.542, 3.913, 21.514], [-3.564, 9.894, 21.562], [-3.957, 4.054, 22.983], [2.054, 6.06, 22.857], [-0.026, 2.035, 22.92], [-1.978, 8.077, 23.076], [-1.516, 3.938, 24.214], [-3.555, 9.94, 24.346], [-0.1, 9.656, 24.422], [-6.139, 7.656, 24.303], [-3.807, 6.507, 24.434], [2.207, 8.482, 24.354], [-6.401, 4.244, 24.225], [-0.357, 6.233, 24.328]]}, "structure_relaxed_in_r2scan": {"lattice_angstrom": [[4.007, 8.015, 0.0], [-8.015, 4.007, 0.0], [-2.02, -3.913, 40.911]], "species": ["Pd", "Pd", "Pd", "Pd", "Ga", "Ga", "Ga", "Ga", "Ga", "Ga", "Ga", "Ga", "Ga", "Ga", "Ga", "Se", "Se", "Se", "Se", "Se", "Zn", "Zn", "Zn", "Zn", "Zn", "Se", "Se", "Se", "Se", "Se", "Zn", "Zn", "Zn", "Zn", "Zn", "Se", "Se", "Se", "Se", "Se", "Zn", "Zn", "Zn", "Zn", "Zn", "Se", "Se", "Se", "Se", "Se", "Zn", "Zn", "Zn", "Zn", "Zn", "Se", "Se", "Se", "Se", "Se", "Zn", "Zn", "Zn", "Zn", "Zn", "Se", "Se", "Se", "Se", "Se", "Zn", "Zn", "Zn", "Zn", "Zn", "Se", "Se", "Se", "Se", "Se", "Zn", "Zn", "Zn", "Zn", "Zn", "Se", "Se", "Se", "Se", "Se", "Zn", "Zn", "Zn", "Zn", "Zn", "Se", "Se", "Se", "Se", "Se", "Ga", "Ga", "Ga", "Ga", "Ga", "Ga", "Ga", "Ga", "Ga", "Ga", "Ga", "Pd", "Pd", "Pd", "Pd", "Ga", "Ga", "Ga", "Ga", "Ga", "Ga", "Ga", "Ga", "Ga", "Ga", "Ga", "Ga", "Ga", "Ga", "Ga", "Ga", "Ga", "Ga", "Ga", "Ga", "Pd", "Pd", "Pd", "Pd", "Ga", "Ga", "Ga", "Ga", "Ga", "Ga", "Ga", "Ga", "Ga", "Ga", "Ga", "Ga", "Ga", "Ga", "Ga", "Ga", "Ga", "Ga", "Ga", "Ga"], "cartesian_positions_angstrom": [[0.082, 1.959, -15.589], [2.081, 5.985, -15.521], [-1.91, 7.999, -15.382], [-3.924, 3.976, -15.276], [-1.549, 3.662, -14.399], [-6.39, 4.272, -14.366], [-3.783, 6.589, -14.377], [-0.028, 9.418, -14.343], [-0.21, 6.356, -14.372], [-3.613, 9.706, -14.398], [2.342, 8.307, -14.382], [-6.171, 7.666, -14.34], [-4.334, 4.079, -12.751], [0.171, 3.916, -12.569], [-0.102, 0.058, -12.508], [-0.058, 10.02, -11.469], [0.006, 6.08, -11.419], [-3.986, 6.088, -11.417], [-4.008, 9.924, -11.382], [-0.001, 2.01, -11.002], [-1.988, 5.985, -9.989], [-2.021, 10.02, -9.968], [1.998, 6.019, -9.975], [-2.191, 2.046, -9.857], [-5.844, 6.007, -9.81], [-1.999, 8.003, -8.545], [1.963, 8.011, -8.514], [-5.984, 8.053, -8.486], [-2.027, 4.044, -8.479], [-5.992, 3.972, -8.479], [3.988, 8.026, -7.107], [-0.027, 7.996, -7.089], [-3.974, 8.038, -7.087], [0.007, 4.001, -7.093], [-4.011, 4.01, -7.042], [0.001, 10.002, -5.663], [-4.008, 6.031, -5.663], [-4.005, 10.036, -5.67], [-0.001, 2.003, -5.675], [-0.003, 6.002, -5.666], [2.004, 6.011, -4.25], [-2.004, 2.004, -4.25], [-2.004, 6.011, -4.25], [-2.004, 10.018, -4.25], [-6.011, 6.011, -4.25], [2.004, 8.014, -2.834], [-2.004, 4.007, -2.834], [-2.004, 8.014, -2.834], [-6.011, 4.007, -2.834], [-6.011, 8.014, -2.834], [-4.007, 8.014, -1.417], [0.0, 0.0, -1.417], [0.0, 4.007, -1.417], [0.0, 8.014, -1.417], [-4.007, 4.007, -1.417], [-4.007, 10.018, 0.0], [0.0, 2.004, 0.0], [0.0, 6.011, 0.0], [0.0, 10.018, 0.0], [-4.007, 6.011, 0.0], [-2.004, 6.011, 1.417], [-2.004, 10.018, 1.417], [-6.011, 6.011, 1.417], [2.004, 6.011, 1.417], [-2.004, 2.004, 1.417], [-2.004, 8.014, 2.834], [-6.011, 4.007, 2.834], [-6.011, 8.014, 2.834], [2.004, 8.014, 2.834], [-2.004, 4.007, 2.834], [0.0, 4.007, 4.25], [0.0, 8.014, 4.25], [-4.007, 4.007, 4.25], [-4.007, 8.014, 4.25], [0.0, 0.0, 4.25], [-0.021, 6.011, 5.662], [0.01, 10.015, 5.666], [-4.025, 6.014, 5.67], [-3.991, 10.019, 5.662], [-0.0, 2.003, 5.674], [2.001, 6.01, 7.04], [-1.997, 2.015, 7.094], [-2.027, 6.046, 7.087], [-1.985, 9.991, 7.088], [-6.023, 5.995, 7.106], [-5.979, 8.038, 8.477], [1.968, 7.994, 8.478], [-2.041, 4.039, 8.489], [-6.006, 3.969, 8.509], [-1.995, 8.02, 8.546], [0.005, 4.186, 9.814], [-4.047, 11.834, 9.852], [-4.018, 4.012, 9.974], [-4.015, 8.001, 9.967], [0.025, 8.036, 9.986], [-0.011, 2.007, 10.999], [-3.932, 6.017, 11.386], [-0.074, 6.041, 11.42], [-4.073, 2.017, 11.414], [-3.992, 9.968, 11.464], [-6.09, 5.925, 12.516], [-1.912, 2.177, 12.565], [1.95, 5.742, 12.744], [-1.661, 3.868, 14.322], [-6.275, 4.296, 14.34], [-0.405, 9.818, 14.362], [-3.676, 6.401, 14.411], [-3.386, 9.956, 14.377], [1.755, 3.664, 14.342], [-0.597, 6.25, 14.398], [2.284, 8.45, 14.382], [2.032, 6.089, 15.277], [-1.987, 8.099, 15.467], [-3.976, 4.073, 15.521], [0.043, 2.085, 15.511], [0.179, 4.486, 16.473], [-1.868, 10.542, 16.769], [-2.37, 2.238, 16.517], [-4.425, 8.218, 16.493], [-4.129, 11.708, 16.481], [-2.121, 5.624, 16.73], [-5.566, 5.908, 16.554], [0.454, 7.957, 16.495], [0.03, 2.076, 17.952], [-1.973, 8.075, 17.963], [-3.958, 4.031, 17.99], [2.029, 6.078, 17.824], [-5.543, 5.899, 19.326], [0.454, 7.904, 19.275], [-4.156, 11.654, 19.277], [-2.149, 5.657, 19.432], [0.216, 4.494, 19.286], [-1.788, 10.474, 19.458], [-2.403, 2.195, 19.303], [-4.4, 8.233, 19.285], [-3.969, 4.051, 20.492], [2.043, 6.066, 20.378], [0.026, 2.059, 20.442], [-1.962, 8.064, 20.505], [-3.803, 6.496, 21.658], [2.166, 8.491, 21.558], [-6.401, 4.232, 21.529], [-0.356, 6.266, 21.567], [-0.131, 9.641, 21.682], [-6.13, 7.641, 21.547], [-1.546, 3.9, 21.506], [-3.563, 9.886, 21.552], [-3.972, 4.068, 23.021], [2.076, 6.063, 22.883], [-0.019, 2.035, 22.931], [-1.984, 8.096, 23.071], [-1.51, 3.955, 24.194], [-3.529, 9.944, 24.404], [-0.094, 9.657, 24.457], [-6.126, 7.654, 24.32], [-3.798, 6.514, 24.462], [2.221, 8.475, 24.378], [-6.399, 4.232, 24.229], [-0.349, 6.224, 24.371]]}}], "notes_on_the_results": {"notes": ["in cell 1 the two interfaces together are rich in the semiconductor's anions, as the search could choose among a face's endings and add atoms; a real contact with fewer to draw on could have another barrier", "the search could add or remove atoms at the chemical potentials given, as if from a reservoir, and the interface energy includes what that gained; had the two crystals been their only source, with pure elements left over, the same cells would give 0.94 J/m², or less if those elements reacted in turn", "the calculated gap is 0.2 to 0.4 eV narrower than the measured one"]}, "run_times": ["structure search with the learned potential PET-MAD (159 atoms): 743 s on 16 vCPUs (AMD EPYC).", "r²SCAN relaxation in our DFT code (159 atoms): 223 s on 16 vCPUs (Intel Xeon).", "r²SCAN single point in our DFT code (159 atoms): 756 s on 60 vCPUs (Intel Xeon)."]}